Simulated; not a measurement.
{"material": "amorphous Nd₀.₇Al₀.₃O₁.₀₉N₀.₂₇ on InGaSb₂", "family": "amorphous insulators on silicon, germanium and other cubic channels", "design": {"channel": "InGaSb2", "host": "Nd", "guest": "Al", "share": 0.3, "nitrogen": 0.2}, "what": "one periodic stack of amorphous Nd₀.₇Al₀.₃O₁.₀₉N₀.₂₇ and InGaSb₂(001), with two interfaces", "formula": "Al21Ga24In24Nd49N22O84Sb40", "method": "A stack is periodic, with two abrupt interfaces on InGaSb₂(001), and has no native oxide, interlayer, hydrogen or fixed charge. Both of the channel's faces end in Ga and In. The insulator has just enough extra anions to take the electrons of the faces' cut bonds. The channel is an unstrained, ordered cell of eight atoms, and not a random alloy. The insulator was melted and quenched between the faces by the learned potential PET-MAD, with every mass set to 25 u, under restraints that keep the channel whole, its back bonds free of anions, the anions apart and the film unpolarised. Then r²SCAN relaxed it for up to about eight steps at one k-point, with the channel's inner planes held, and lined up the two sides by the potentials at their atoms. The insulator's edges are medians over 6 cells of the glass alone, which PET-MAD quenched and r²SCAN relaxed. They are from PBE0 with 1/ε∞ of exact exchange, in one snapshot of PET-MAD's zero-point and 300 K vibrations. The channel's edges are HSE06's at r²SCAN's lattice, with the valence edge raised as spin–orbit coupling raises r²SCAN's. The code is our DFT code, but for the channel's lattice and spin–orbit shift and the glass's ε∞, which are VASP's.", "check_against_measurements": {"summary": "This method failed its check, against internal photoemission from one group on 12 channels and photoemission from seven groups on silicon. Between channels, a change in the insulator's conduction edge over the channel's valence edge was 0.68 eV off (root mean square), where 0.5 was allowed and predicting no change gives 0.70. A change of insulator was 0.69 eV off for electrons, against 0.64, and 0.87 for holes, against 0.92. Without silica, both were about twice as far off as predicting no change. Against internal photoemission, the conduction edges of insulators other than silica lay 0.5 eV too low on silicon, on average, and 0.5 eV too high on germanium. Barriers for holes were 0.7 eV too high on average, and Al₂O₃'s and HfO₂'s on silicon 0.9 to 2.3 eV too high. Nine of the alloy channels weren't compared, SiGe among them. The channel's gap, which the barrier for electrons subtracts, is unchecked, as are the density, the permittivity and the bonds.", "properties": {}}, "known_limit": "Where our DFT code holds a lanthanide's 4f shell in the core, it uses pslibrary's PAW files with an added f projector. That projector was set by agreement with VASP, so a repeat in VASP isn't wholly independent.", "caveats": ["The potential feels no long-range field, and it sets where the ions near the interface end up, and so the interface's dipole. Melting eight pairs again in r²SCAN moved their mean barriers by up to 0.7 eV, and the standard errors leave that out.", "A stack has a gap if r²SCAN gives it over 0.3 eV at its one k-point. The others are averaged in, and the mean is unsound if they are the majority.", "The learned potential treated Nd as La. DFT has Nd with its 4f shell in the core, so the edges leave out any 4f levels.", "By our own rule, a cell is partly crystallised if its cations' strongest Bragg peak is over half a perfect crystal's. Glassy ones have 0.15 to 0.4 of it, and some lie between.", "The hybrid's gaps of these glasses can miss those of real films by about 2 eV either way. Silica's is 9.9 eV against a measured 8.9 (Afanas'ev and Stesmans, 2000)."], "caution": "Some of these results are doubtful; see the notes after them.", "this_stack": {"electron_barrier_ev": 2.489, "hole_barrier_ev": 1.357, "r2scan_gap_at_one_k_point_ev": 0.832}, "mean_of_all_stacks": {"electron_barrier_ev": 2.361, "hole_barrier_ev": 1.483, "percent_with_a_gap": 70.0}, "partly_crystallised": false, "strongest_bragg_peak_of_the_cations": 0.197, "mean_atom_of_the_channel_faces": {"bonds_to_insulator_anions": 2.0, "bonds_to_insulator_cations": 0.062, "bonds_along_the_face": 0.0, "share_with_under_four_bonds": 0.125}, "largest_force_left_ev_angstrom": 0.403, "quench_ps": 13.8, "structure_from_learned_potential": {"lattice_angstrom": [[12.697, 0.0, 0.0], [0.0, 12.697, 0.0], [0.0, 0.0, 35.462]], "sites_fractional": [["Ga", 0.9727, 0.9661, 0.4544], ["In", 0.3122, 0.3061, 0.447], ["Ga", 0.0242, 0.5144, 0.4511], ["In", 0.227, 0.7041, 0.4445], ["Ga", 0.563, 0.0242, 0.452], ["In", 0.7362, 0.2415, 0.4522], ["Ga", 0.5004, 0.5071, 0.4443], ["In", 0.692, 0.6994, 0.4389], ["Sb", 0.1252, 0.3731, 0.4061], ["Sb", 0.4033, 0.1303, 0.4085], ["Sb", 0.105, 0.863, 0.4042], ["Sb", 0.3877, 0.6304, 0.3985], ["Sb", 0.6141, 0.3661, 0.4019], ["Sb", 0.8958, 0.1305, 0.4106], ["Sb", 0.6203, 0.877, 0.4004], ["Sb", 0.883, 0.6207, 0.406], ["Ga", 0.0051, 0.251, 0.3599], ["In", 0.2513, 0.0026, 0.3608], ["Ga", 0.9924, 0.7442, 0.3571], ["In", 0.2486, 0.4992, 0.358], ["Ga", 0.5014, 0.2496, 0.3564], ["In", 0.7624, 0.0098, 0.3602], ["Ga", 0.5019, 0.757, 0.3556], ["In", 0.7495, 0.4962, 0.3594], ["Sb", 0.1164, 0.125, 0.3133], ["Sb", 0.3836, 0.375, 0.3133], ["Sb", 0.1164, 0.625, 0.3133], ["Sb", 0.3836, 0.875, 0.3133], ["Sb", 0.6164, 0.125, 0.3133], ["Sb", 0.8836, 0.375, 0.3133], ["Sb", 0.6164, 0.625, 0.3133], ["Sb", 0.8836, 0.875, 0.3133], ["Ga", 0.0, 0.0, 0.2685], ["In", 0.25, 0.25, 0.2685], ["Ga", 0.0, 0.5, 0.2685], ["In", 0.25, 0.75, 0.2685], ["Ga", 0.5, 0.0, 0.2685], ["In", 0.75, 0.25, 0.2685], ["Ga", 0.5, 0.5, 0.2685], ["In", 0.75, 0.75, 0.2685], ["Sb", 0.1164, 0.375, 0.2238], ["Sb", 0.3836, 0.125, 0.2238], ["Sb", 0.1164, 0.875, 0.2238], ["Sb", 0.3836, 0.625, 0.2238], ["Sb", 0.6164, 0.375, 0.2238], ["Sb", 0.8836, 0.125, 0.2238], ["Sb", 0.6164, 0.875, 0.2238], ["Sb", 0.8836, 0.625, 0.2238], ["Ga", 0.0, 0.25, 0.179], ["In", 0.25, 0.0, 0.179], ["Ga", 0.0, 0.75, 0.179], ["In", 0.25, 0.5, 0.179], ["Ga", 0.5, 0.25, 0.179], ["In", 0.75, 0.0, 0.179], ["Ga", 0.5, 0.75, 0.179], ["In", 0.75, 0.5, 0.179], ["Sb", 0.1164, 0.125, 0.1343], ["Sb", 0.3836, 0.375, 0.1343], ["Sb", 0.1164, 0.625, 0.1343], ["Sb", 0.3836, 0.875, 0.1343], ["Sb", 0.6164, 0.125, 0.1343], ["Sb", 0.8836, 0.375, 0.1343], ["Sb", 0.6164, 0.625, 0.1343], ["Sb", 0.8836, 0.875, 0.1343], ["Ga", 0.0023, 0.9995, 0.0923], ["In", 0.2484, 0.2516, 0.0855], ["Ga", 0.001, 0.498, 0.0867], ["In", 0.258, 0.7438, 0.0884], ["Ga", 0.4934, 0.0041, 0.0897], ["In", 0.743, 0.2578, 0.089], ["Ga", 0.4978, 0.5047, 0.0886], ["In", 0.7548, 0.7449, 0.0871], ["Sb", 0.1221, 0.3867, 0.0374], ["Sb", 0.3975, 0.1339, 0.0427], ["Sb", 0.1305, 0.887, 0.0494], ["Sb", 0.401, 0.6357, 0.0391], ["Sb", 0.6174, 0.3903, 0.0423], ["Sb", 0.9018, 0.1437, 0.0502], ["Sb", 0.6224, 0.887, 0.0465], ["Sb", 0.8856, 0.6188, 0.0396], ["Ga", 0.0237, 0.2332, 0.9945], ["In", 0.2467, 0.0211, 0.9994], ["Ga", 0.9917, 0.7878, 0.0093], ["In", 0.2884, 0.493, 0.993], ["Ga", 0.4981, 0.3081, 0.986], ["In", 0.7864, 0.0011, 0.01], ["Ga", 0.5432, 0.753, 0.9943], ["In", 0.7276, 0.5196, 0.9865], ["O", 0.8341, 0.8808, 0.6202], ["O", 0.8461, 0.9314, 0.4792], ["O", 0.1986, 0.7566, 0.642], ["O", 0.0531, 0.8405, 0.5818], ["O", 0.8757, 0.7338, 0.5247], ["Al", 0.2594, 0.3771, 0.8684], ["O", 0.3416, 0.2665, 0.7825], ["O", 0.6665, 0.4715, 0.6717], ["O", 0.2345, 0.1993, 0.5736], ["Nd", 0.0847, 0.0519, 0.5475], ["O", 0.278, 0.3022, 0.6379], ["Nd", 0.5528, 0.3326, 0.5097], ["O", 0.7324, 0.0565, 0.9567], ["O", 0.3509, 0.2703, 0.8763], ["Nd", 0.0759, 0.7999, 0.8321], ["O", 0.9873, 0.0838, 0.6032], ["O", 0.1428, 0.1483, 0.982], ["O", 0.1798, 0.9837, 0.6083], ["Al", 0.1801, 0.8435, 0.605], ["Al", 0.7876, 0.8398, 0.5148], ["Al", 0.2787, 0.7185, 0.5414], ["Nd", 0.4968, 0.5506, 0.8333], ["N", 0.1428, 0.119, 0.8983], ["O", 0.0066, 0.8638, 0.7722], ["Nd", 0.8324, 0.9629, 0.6924], ["Al", 0.9624, 0.8316, 0.6215], ["N", 0.5495, 0.6447, 0.7098], ["Al", 0.3018, 0.1939, 0.5298], ["Nd", 0.7599, 0.2407, 0.954], ["O", 0.21, 0.5811, 0.9524], ["Al", 0.6842, 0.0858, 0.7724], ["N", 0.375, 0.37, 0.9708], ["Nd", 0.809, 0.764, 0.9481], ["N", 0.1245, 0.6023, 0.4733], ["Nd", 0.2599, 0.4331, 0.78], ["Nd", 0.6892, 0.5341, 0.7482], ["O", 0.6526, 0.9205, 0.6768], ["O", 0.8645, 0.9181, 0.8373], ["O", 0.9459, 0.4658, 0.4918], ["O", 0.4404, 0.8846, 0.7364], ["O", 0.8428, 0.4874, 0.5629], ["O", 0.28, 0.9195, 0.6862], ["Al", 0.0765, 0.8602, 0.9294], ["Nd", 0.5197, 0.2785, 0.7736], ["Nd", 0.9686, 0.2584, 0.6385], ["Nd", 0.1255, 0.9066, 0.7249], ["N", 0.3811, 0.9964, 0.8362], ["N", 0.1243, 0.5352, 0.6567], ["O", 0.5006, 0.8364, 0.9539], ["O", 0.5755, 0.8774, 0.831], ["N", 0.8566, 0.5526, 0.7198], ["Al", 0.5429, 0.9786, 0.654], ["O", 0.9429, 0.4346, 0.9005], ["Nd", 0.2546, 0.1297, 0.8118], ["O", 0.4778, 0.6749, 0.7851], ["N", 0.2737, 0.7898, 0.4961], ["Nd", 0.0211, 0.4674, 0.7117], ["O", 0.8199, 0.781, 0.7004], ["Al", 0.5695, 0.573, 0.6658], ["O", 0.7399, 0.9676, 0.7548], ["Nd", 0.0277, 0.5276, 0.5992], ["O", 0.3855, 0.6312, 0.5363], ["O", 0.2736, 0.0558, 0.7441], ["Nd", 0.6297, 0.8163, 0.7371], ["Al", 0.2201, 0.327, 0.5936], ["Nd", 0.3865, 0.8284, 0.8016], ["N", 0.4789, 0.8512, 0.6361], ["O", 0.1578, 0.3647, 0.8335], ["O", 0.8857, 0.1199, 0.5247], ["O", 0.6263, 0.1616, 0.7351], ["O", 0.6542, 0.6743, 0.9741], ["N", 0.6061, 0.1215, 0.8163], ["O", 0.5835, 0.4236, 0.5653], ["O", 0.1268, 0.1341, 0.66], ["O", 0.2412, 0.2944, 0.5024], ["O", 0.1795, 0.3685, 0.9099], ["N", 0.9803, 0.9648, 0.912], ["N", 0.7407, 0.3485, 0.4996], ["Nd", 0.8132, 0.6276, 0.6646], ["Nd", 0.7958, 0.0706, 0.5963], ["O", 0.2455, 0.0736, 0.5146], ["O", 0.1638, 0.6451, 0.5522], ["Al", 0.0724, 0.0272, 0.637], ["O", 0.9391, 0.1276, 0.8556], ["O", 0.5523, 0.0329, 0.8912], ["O", 0.4117, 0.7156, 0.8612], ["O", 0.6407, 0.6303, 0.8675], ["O", 0.1908, 0.37, 0.723], ["Nd", 0.4986, 0.7536, 0.4981], ["Nd", 0.5355, 0.0333, 0.9571], ["O", 0.8251, 0.1407, 0.6616], ["Nd", 0.0517, 0.7489, 0.5136], ["O", 0.6372, 0.6383, 0.6263], ["N", 0.563, 0.2229, 0.9497], ["Nd", 0.6536, 0.8216, 0.6077], ["Al", 0.446, 0.5987, 0.7444], ["O", 0.6835, 0.7685, 0.4952], ["Nd", 0.8962, 0.31, 0.529], ["O", 0.0164, 0.7566, 0.9574], ["Nd", 0.372, 0.7616, 0.68], ["O", 0.612, 0.0259, 0.6114], ["Nd", 0.0309, 0.5614, 0.934], ["N", 0.4062, 0.4267, 0.4748], ["O", 0.9659, 0.2915, 0.7039], ["Al", 0.186, 0.6582, 0.7498], ["Nd", 0.7758, 0.2532, 0.7165], ["O", 0.295, 0.4311, 0.5728], ["O", 0.4456, 0.055, 0.6785], ["O", 0.9325, 0.685, 0.8219], ["O", 0.295, 0.8131, 0.578], ["Nd", 0.281, 0.9558, 0.4715], ["N", 0.6612, 0.1046, 0.4816], ["O", 0.1411, 0.9577, 0.9581], ["Nd", 0.7697, 0.4958, 0.8876], ["Nd", 0.9455, 0.0365, 0.7902], ["Nd", 0.7342, 0.415, 0.6079], ["N", 0.7351, 0.9513, 0.5439], ["N", 0.958, 0.1946, 0.9486], ["O", 0.441, 0.1964, 0.5305], ["Nd", 0.2793, 0.237, 0.9398], ["Nd", 0.759, 0.2863, 0.8224], ["O", 0.9025, 0.4516, 0.6391], ["O", 0.1005, 0.715, 0.712], ["O", 0.0668, 0.9431, 0.495], ["Nd", 0.4526, 0.5283, 0.5846], ["O", 0.0203, 0.9133, 0.6575], ["Al", 0.782, 0.0403, 0.5052], ["Nd", 0.2657, 0.6487, 0.8957], ["Al", 0.4149, 0.8779, 0.5915], ["O", 0.7348, 0.2789, 0.893], ["N", 0.3085, 0.6062, 0.7274], ["Nd", 0.5536, 0.7926, 0.8911], ["O", 0.7294, 0.8474, 0.8998], ["O", 0.6963, 0.3547, 0.7634], ["O", 0.2114, 0.7711, 0.78], ["O", 0.8362, 0.4456, 0.8294], ["O", 0.0996, 0.6048, 0.8754], ["N", 0.0998, 0.5546, 0.7709], ["O", 0.0819, 0.3543, 0.5903], ["Nd", 0.0117, 0.5154, 0.8287], ["Nd", 0.1226, 0.1917, 0.7255], ["Nd", 0.5404, 0.0329, 0.5442], ["O", 0.1113, 0.9813, 0.8343], ["Nd", 0.9135, 0.7084, 0.7539], ["O", 0.4404, 0.5435, 0.6478], ["Nd", 0.5364, 0.236, 0.8806], ["O", 0.3505, 0.0551, 0.9491], ["Nd", 0.2484, 0.4833, 0.5106], ["Al", 0.0431, 0.0402, 0.8718], ["O", 0.9815, 0.6992, 0.6374], ["Nd", 0.8074, 0.012, 0.8881], ["Al", 0.1051, 0.6762, 0.664], ["O", 0.8261, 0.2638, 0.5904], ["Nd", 0.7835, 0.5496, 0.5068], ["O", 0.8731, 0.8684, 0.9979], ["Nd", 0.3092, 0.1125, 0.6322], ["Nd", 0.0267, 0.2784, 0.8869], ["O", 0.4655, 0.4696, 0.766], ["O", 0.0901, 0.1603, 0.7853], ["O", 0.8626, 0.6324, 0.9115], ["N", 0.7328, 0.7004, 0.7739], ["Nd", 0.2782, 0.9721, 0.895], ["N", 0.1766, 0.8165, 0.8946], ["O", 0.5801, 0.366, 0.8356], ["O", 0.5123, 0.8385, 0.5576], ["O", 0.3966, 0.0141, 0.5854], ["Al", 0.3693, 0.9912, 0.7154], ["Nd", 0.2843, 0.4582, 0.6752], ["O", 0.3282, 0.4919, 0.8534], ["Al", 0.0629, 0.0768, 0.9424], ["O", 0.9969, 0.0388, 0.7241], ["Nd", 0.7655, 0.7633, 0.8342], ["Al", 0.5295, 0.0103, 0.8401], ["N", 0.5979, 0.5892, 0.4712], ["O", 0.8084, 0.1642, 0.7745], ["O", 0.4716, 0.9487, 0.4852]]}, "structure_after_r2scan": {"lattice_angstrom": [[12.697, 0.0, 0.0], [0.0, 12.697, 0.0], [0.0, 0.0, 35.462]], "sites_fractional": [["Ga", 0.9667, 0.957, 0.455], ["In", 0.3123, 0.3008, 0.4487], ["Ga", 0.0173, 0.5067, 0.4521], ["In", 0.219, 0.6986, 0.4458], ["Ga", 0.5572, 0.0156, 0.4537], ["In", 0.7276, 0.2351, 0.4529], ["Ga", 0.5028, 0.5025, 0.4483], ["In", 0.6855, 0.7035, 0.4413], ["Sb", 0.1251, 0.3698, 0.4069], ["Sb", 0.4011, 0.1271, 0.409], ["Sb", 0.1039, 0.8616, 0.4046], ["Sb", 0.3864, 0.6258, 0.4009], ["Sb", 0.612, 0.3653, 0.4023], ["Sb", 0.8929, 0.1286, 0.4113], ["Sb", 0.6178, 0.8761, 0.3995], ["Sb", 0.8777, 0.6212, 0.4078], ["Ga", 0.0042, 0.249, 0.3606], ["In", 0.2494, 0.001, 0.3619], ["Ga", 0.99, 0.7416, 0.3577], ["In", 0.2471, 0.4976, 0.3587], ["Ga", 0.4994, 0.2482, 0.3567], ["In", 0.7615, 0.0084, 0.3605], ["Ga", 0.4973, 0.7532, 0.3564], ["In", 0.7489, 0.4953, 0.3598], ["Sb", 0.1164, 0.125, 0.3133], ["Sb", 0.3836, 0.375, 0.3133], ["Sb", 0.1164, 0.625, 0.3133], ["Sb", 0.3836, 0.875, 0.3133], ["Sb", 0.6164, 0.125, 0.3133], ["Sb", 0.8836, 0.375, 0.3133], ["Sb", 0.6164, 0.625, 0.3133], ["Sb", 0.8836, 0.875, 0.3133], ["Ga", 0.0, 0.0, 0.2685], ["In", 0.25, 0.25, 0.2685], ["Ga", 0.0, 0.5, 0.2685], ["In", 0.25, 0.75, 0.2685], ["Ga", 0.5, 0.0, 0.2685], ["In", 0.75, 0.25, 0.2685], ["Ga", 0.5, 0.5, 0.2685], ["In", 0.75, 0.75, 0.2685], ["Sb", 0.1164, 0.375, 0.2238], ["Sb", 0.3836, 0.125, 0.2238], ["Sb", 0.1164, 0.875, 0.2238], ["Sb", 0.3836, 0.625, 0.2238], ["Sb", 0.6164, 0.375, 0.2238], ["Sb", 0.8836, 0.125, 0.2238], ["Sb", 0.6164, 0.875, 0.2238], ["Sb", 0.8836, 0.625, 0.2238], ["Ga", 0.0, 0.25, 0.179], ["In", 0.25, 0.0, 0.179], ["Ga", 0.0, 0.75, 0.179], ["In", 0.25, 0.5, 0.179], ["Ga", 0.5, 0.25, 0.179], ["In", 0.75, 0.0, 0.179], ["Ga", 0.5, 0.75, 0.179], ["In", 0.75, 0.5, 0.179], ["Sb", 0.1164, 0.125, 0.1343], ["Sb", 0.3836, 0.375, 0.1343], ["Sb", 0.1164, 0.625, 0.1343], ["Sb", 0.3836, 0.875, 0.1343], ["Sb", 0.6164, 0.125, 0.1343], ["Sb", 0.8836, 0.375, 0.1343], ["Sb", 0.6164, 0.625, 0.1343], ["Sb", 0.8836, 0.875, 0.1343], ["Ga", 0.004, 0.9972, 0.0911], ["In", 0.2503, 0.2489, 0.0847], ["Ga", 0.0065, 0.4919, 0.0875], ["In", 0.2577, 0.7437, 0.0868], ["Ga", 0.4908, 0.0056, 0.089], ["In", 0.7487, 0.2522, 0.0882], ["Ga", 0.4967, 0.506, 0.0865], ["In", 0.7493, 0.7521, 0.0883], ["Sb", 0.1181, 0.3787, 0.0368], ["Sb", 0.3954, 0.1308, 0.0399], ["Sb", 0.127, 0.8835, 0.0454], ["Sb", 0.395, 0.6296, 0.0356], ["Sb", 0.6052, 0.3677, 0.0385], ["Sb", 0.8953, 0.1293, 0.047], ["Sb", 0.6145, 0.8835, 0.0447], ["Sb", 0.8973, 0.628, 0.0429], ["Ga", 0.0176, 0.2238, 0.9939], ["In", 0.2415, 0.0178, 0.9939], ["Ga", 0.9846, 0.7923, 0.003], ["In", 0.276, 0.4856, 0.9897], ["Ga", 0.4807, 0.2944, 0.9788], ["In", 0.7751, 0.9908, 0.0047], ["Ga", 0.5403, 0.749, 0.9919], ["In", 0.7192, 0.5387, 0.0089], ["O", 0.8197, 0.8725, 0.6214], ["O", 0.8369, 0.9299, 0.4785], ["O", 0.189, 0.7456, 0.6405], ["O", 0.0377, 0.827, 0.5809], ["O", 0.8582, 0.7265, 0.5206], ["Al", 0.2547, 0.3753, 0.8649], ["O", 0.3474, 0.2578, 0.7799], ["O", 0.6593, 0.4674, 0.6699], ["O", 0.2216, 0.1881, 0.5728], ["Nd", 0.0667, 0.0425, 0.5455], ["O", 0.2736, 0.2927, 0.6363], ["Nd", 0.5423, 0.3159, 0.5133], ["O", 0.7217, 0.0443, 0.9509], ["O", 0.3455, 0.267, 0.8741], ["Nd", 0.0679, 0.7985, 0.8279], ["O", 0.969, 0.0762, 0.6017], ["O", 0.1377, 0.1454, 0.9785], ["O", 0.1633, 0.975, 0.6051], ["Al", 0.1665, 0.8339, 0.6037], ["Al", 0.7751, 0.8395, 0.514], ["Al", 0.2681, 0.7066, 0.5422], ["Nd", 0.4926, 0.5505, 0.8322], ["N", 0.1259, 0.1215, 0.8963], ["O", 0.0021, 0.8558, 0.7688], ["Nd", 0.8078, 0.9473, 0.6937], ["Al", 0.9474, 0.8208, 0.6211], ["N", 0.5463, 0.637, 0.7098], ["Al", 0.2895, 0.1823, 0.5292], ["Nd", 0.7522, 0.2217, 0.9503], ["O", 0.2007, 0.5757, 0.9488], ["Al", 0.6675, 0.0758, 0.7717], ["N", 0.3564, 0.3574, 0.9679], ["Nd", 0.7977, 0.7469, 0.9432], ["N", 0.1174, 0.5951, 0.4744], ["Nd", 0.2619, 0.4198, 0.7727], ["Nd", 0.6875, 0.5216, 0.7441], ["O", 0.6371, 0.9067, 0.6741], ["O", 0.8645, 0.898, 0.8341], ["O", 0.9392, 0.4523, 0.4918], ["O", 0.4158, 0.8724, 0.7356], ["O", 0.8307, 0.4792, 0.5628], ["O", 0.2615, 0.9104, 0.6837], ["Al", 0.0655, 0.8558, 0.9243], ["Nd", 0.5245, 0.281, 0.776], ["Nd", 0.9481, 0.246, 0.6375], ["Nd", 0.1016, 0.8993, 0.7175], ["N", 0.3631, 0.9913, 0.8323], ["N", 0.1141, 0.5245, 0.6565], ["O", 0.5121, 0.8263, 0.9492], ["O", 0.5536, 0.8729, 0.823], ["N", 0.8547, 0.5434, 0.7189], ["Al", 0.526, 0.9698, 0.6539], ["O", 0.9125, 0.4195, 0.92], ["Nd", 0.248, 0.1231, 0.8029], ["O", 0.4724, 0.6761, 0.7826], ["N", 0.2757, 0.7779, 0.4967], ["Nd", 0.0131, 0.454, 0.7097], ["O", 0.8236, 0.7707, 0.7], ["Al", 0.5622, 0.5702, 0.6644], ["O", 0.711, 0.956, 0.752], ["Nd", 0.0153, 0.5102, 0.6003], ["O", 0.3755, 0.6175, 0.5387], ["O", 0.2511, 0.0485, 0.7406], ["Nd", 0.6098, 0.796, 0.7481], ["Al", 0.2042, 0.3134, 0.5939], ["Nd", 0.3689, 0.8189, 0.8002], ["N", 0.4619, 0.8423, 0.6365], ["O", 0.1666, 0.3704, 0.8262], ["O", 0.8895, 0.1182, 0.5207], ["O", 0.6139, 0.162, 0.7368], ["O", 0.6569, 0.6623, 0.9767], ["N", 0.5952, 0.1185, 0.8167], ["O", 0.5657, 0.4044, 0.5686], ["O", 0.113, 0.1241, 0.6576], ["O", 0.239, 0.2911, 0.5028], ["O", 0.1618, 0.3613, 0.9037], ["N", 0.9706, 0.9625, 0.908], ["N", 0.7287, 0.3406, 0.5005], ["Nd", 0.8076, 0.6203, 0.6646], ["Nd", 0.7781, 0.0599, 0.6], ["O", 0.2237, 0.0691, 0.5117], ["O", 0.1519, 0.635, 0.5522], ["Al", 0.0569, 0.0192, 0.6341], ["O", 0.9199, 0.1281, 0.8531], ["O", 0.5396, 0.0119, 0.887], ["O", 0.4045, 0.7095, 0.8587], ["O", 0.6327, 0.6225, 0.8676], ["O", 0.1865, 0.353, 0.7187], ["Nd", 0.4876, 0.7463, 0.5019], ["Nd", 0.5242, 0.0234, 0.9496], ["O", 0.8093, 0.127, 0.6632], ["Nd", 0.0362, 0.7385, 0.5161], ["O", 0.6383, 0.6364, 0.6275], ["N", 0.5547, 0.2126, 0.945], ["Nd", 0.6383, 0.814, 0.6118], ["Al", 0.4422, 0.5918, 0.7436], ["O", 0.663, 0.7885, 0.4927], ["Nd", 0.8804, 0.3026, 0.5318], ["O", 0.0026, 0.7489, 0.9518], ["Nd", 0.3577, 0.7554, 0.6803], ["O", 0.5961, 0.0195, 0.6114], ["Nd", 0.0242, 0.562, 0.9276], ["N", 0.4088, 0.4183, 0.4777], ["O", 0.9551, 0.2806, 0.7024], ["Al", 0.1788, 0.6458, 0.7478], ["Nd", 0.7746, 0.2353, 0.719], ["O", 0.2702, 0.4221, 0.5724], ["O", 0.4264, 0.0463, 0.6772], ["O", 0.9412, 0.6684, 0.8189], ["O", 0.2818, 0.8058, 0.5769], ["Nd", 0.2793, 0.9448, 0.4742], ["N", 0.6533, 0.1003, 0.4829], ["O", 0.1269, 0.9513, 0.9551], ["Nd", 0.769, 0.4728, 0.8849], ["Nd", 0.9447, 0.0259, 0.7875], ["Nd", 0.7225, 0.4089, 0.6083], ["N", 0.7306, 0.9529, 0.5445], ["N", 0.9473, 0.1835, 0.9487], ["O", 0.4296, 0.1784, 0.5289], ["Nd", 0.2637, 0.228, 0.9324], ["Nd", 0.7634, 0.2635, 0.8226], ["O", 0.8906, 0.4369, 0.6386], ["O", 0.0965, 0.7089, 0.7106], ["O", 0.0543, 0.9221, 0.4965], ["Nd", 0.4281, 0.5029, 0.5852], ["O", 0.0107, 0.9034, 0.6555], ["Al", 0.7781, 0.0394, 0.5057], ["Nd", 0.2589, 0.6438, 0.8921], ["Al", 0.4012, 0.8695, 0.5915], ["O", 0.7316, 0.2659, 0.8906], ["N", 0.3038, 0.5909, 0.7266], ["Nd", 0.5479, 0.7923, 0.8835], ["O", 0.7257, 0.8321, 0.8959], ["O", 0.7075, 0.3489, 0.766], ["O", 0.2019, 0.7487, 0.7827], ["O", 0.8706, 0.4035, 0.8391], ["O", 0.0989, 0.5872, 0.8717], ["N", 0.0948, 0.5361, 0.7643], ["O", 0.0651, 0.3374, 0.5924], ["Nd", 0.0251, 0.5008, 0.8221], ["Nd", 0.105, 0.1821, 0.7215], ["Nd", 0.5332, 0.0202, 0.5455], ["O", 0.0986, 0.9821, 0.8325], ["Nd", 0.905, 0.6957, 0.7529], ["O", 0.432, 0.5391, 0.6467], ["Nd", 0.5302, 0.2293, 0.8763], ["O", 0.3387, 0.0475, 0.9431], ["Nd", 0.2432, 0.4772, 0.5105], ["Al", 0.0291, 0.0452, 0.8686], ["O", 0.9698, 0.6871, 0.6364], ["Nd", 0.8012, 0.9939, 0.8832], ["Al", 0.0951, 0.6664, 0.6627], ["O", 0.8056, 0.2524, 0.5915], ["Nd", 0.7778, 0.5328, 0.5052], ["O", 0.8592, 0.8575, 0.9909], ["Nd", 0.2926, 0.1008, 0.6304], ["Nd", 0.0009, 0.2781, 0.8907], ["O", 0.4664, 0.4667, 0.7678], ["O", 0.0783, 0.1548, 0.7824], ["O", 0.855, 0.6259, 0.9005], ["N", 0.7282, 0.6787, 0.7775], ["Nd", 0.2572, 0.9726, 0.8879], ["N", 0.1672, 0.811, 0.89], ["O", 0.5861, 0.3646, 0.8378], ["O", 0.5042, 0.8321, 0.559], ["O", 0.3841, 0.0052, 0.5843], ["Al", 0.3487, 0.981, 0.7133], ["Nd", 0.2726, 0.4502, 0.6732], ["O", 0.3315, 0.4905, 0.8565], ["Al", 0.0509, 0.0699, 0.9397], ["O", 0.9772, 0.0327, 0.722], ["Nd", 0.7825, 0.731, 0.8382], ["Al", 0.5116, 0.0043, 0.8357], ["N", 0.5988, 0.5899, 0.4743], ["O", 0.7984, 0.1416, 0.7748], ["O", 0.4629, 0.9398, 0.4857]]}, "definitions": "The barrier for holes is the channel's valence edge less the insulator's, and that for electrons is the insulator's conduction edge less the channel's. By our own rule, the glass's valence edge passes over one filled level for every 20 anions, which in oxides usually puts it 0.2 to 0.7 eV under the highest, and with nitrogen can put it further. Its conduction edge passes over up to as many empty levels that are spread over fewer than ten atoms.", "notes_on_the_results": {"caveats": ["The channel has next to no gap in this calculation, and any that the real one has would lower the barrier for electrons."]}, "run_times": ["r²SCAN and HSE06 on the channel's crystal in our DFT code (8 atoms): 296 s on 16 vCPUs (Intel Xeon).", "melt, quench and vibrations of the glass with PET-MAD, 6 runs (104 atoms): 889 to 1,628 s each on 4 vCPUs (Intel Xeon).", "r²SCAN relaxation of the glass in our DFT code, 6 runs (104 atoms): 188 to 490 s each on 16 vCPUs (AMD EPYC).", "levels of the glass in our DFT code, once with HSE06 and twice with dielectric-dependent PBE0, 6 runs (104 atoms): 251 to 477 s each on 16 vCPUs (AMD EPYC).", "melt and quench of the insulator on the channel with PET-MAD, 10 runs (264 atoms): 1,283 to 1,765 s each on 16 vCPUs (AMD EPYC).", "r²SCAN relaxation of the stack in our DFT code, 10 runs (264 atoms): 580 to 1,126 s each on 16 vCPUs (AMD EPYC, Intel Xeon)."]}